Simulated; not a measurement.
{"formula": "CsKAu2", "space_group": "Amm2", "property": "refractive index and optical absorption", "method": {"name": "r²SCAN with spin–orbit coupling, by independent particles, with the shift that would give HSE06's gap without the coupling, and without excitons, local fields or phonons", "program": "dft", "known_error": "In our tests it missed 15 measured gaps of compounds of Tl, Pb or Bi by 0.4 eV on average, mostly too low, and eight refractive indices were 4% too high."}, "notes": ["Each transition is smeared by 0.1 eV, which limits how well an onset is placed.", "The remaining notes are on the crystal's structure and ground state.", "The ground state's two gaps alone don't show whether spin–orbit coupling has inverted the bands.", "In an intermetallic compound, boride, carbide or silicide of a transition metal, the gap in r²SCAN can be too wide as well as too narrow.", "With spin–orbit coupling a gap in r²SCAN is usually too narrow, unless the bands are inverted, so it needn't be nearer the real one than the gap without."], "caution": "Some of these results are doubtful; see the notes after them.", "structure": {"cell": {"a": 4.891, "b": 4.787, "c": 12.53}, "sites": [["Cs", "2a", 0, 0, 0], ["K", "2b", 0.5, 0, 0.2788], ["Au", "2a", 0, 0, 0.7127], ["Au", "2b", 0.5, 0, 0.5876]], "relaxed_in": "r²SCAN", "starting_structure": "a calculated one from the Alexandria database"}, "values": {"refractive_index_at_long_wavelengths": 3.28, "electronic_permittivity": 10.8, "refractive_index_at_589_nm": 2.82, "refractive_index_at_589_nm_by_polarisation": {"along a": 3.24, "along b": 2.8, "along c": 2.59}, "birefringence_at_long_wavelengths": 1.198, "birefringence_at_589_nm": 0.65, "abbe_number": null, "onset_of_direct_absorption_at_1_per_μm_eV": 0.4, "onset_above_band_gap_eV": 0.28, "onset_of_direct_absorption_at_10_per_μm_eV": 1.18, "direct_absorption_at_589_nm_per_μm": 29, "efficiency_of_an_ideal_solar_cell_0.5_μm_thick_by_direct_absorption_percent": 0.3}, "ground_state": {"method": "r²SCAN", "program": "dft", "energy_above_hull_meV_per_atom": 24, "magnetic_order": "none"}, "notes_on_the_results": {"notes": ["Every transition is moved down by 0.05 eV, which without the coupling would make the least direct gap 0.28 eV, as in HSE06. The coupling narrows r²SCAN's least direct gap by 0.07 eV, to 0.25 eV, which the shift makes 0.21 eV. It narrows r²SCAN's band gap by 0.10 eV, and the same change turns the 0.23 eV in HSE06 into 0.12 eV.", "Some polarisation reaches 1 per μm at 0.26 eV, and at 0.75 eV all of them do, a spread of 0.49 eV. By axis, it is first reached at 0.75 eV along a, 0.66 eV along b and 0.26 eV along c.", "Up to 7 eV, the mean ε₂, smoothed by 0.1 eV, has a peak of 8.3 at 2.8 eV.", "Light of 589 nm lies above the direct gap, so the index there is the real part of a complex one, which we haven't tested and which can change fast with the wavelength. The mean index doesn't rise from 656 nm to 486, where it is 3.08 and 2.70, so it has no Abbe number.", "Sunlight (AM1.5G) offers 69.0 mA/cm² above the band gap of 0.12 eV, of which a film 500 nm thick on a mirror, with no reflection at its front, absorbs 66.7 by direct transitions. With only the radiative loss of a perfect absorber with that gap, a film's efficiency would be 0.3%.", "Without the coupling, by the same functional and shift, absorption would reach 1 per μm at 0.34 eV, which is 0.11 eV above its band gap of 0.23 eV; the spread between polarisations would be 0.50 eV; at 589 nm the absorption would be 29 per μm and the index 2.92; a film's efficiency would be 2.2%.", "The coupling could be strong enough here to have inverted the bands, which this crystal's symmetry wouldn't show. If it has, this isn't an ordinary insulator's spectrum.", "The onsets share the error of HSE06's gap. In our tests on 27 semiconductors to which it gave under 1 eV, HSE06 missed the measured gap by 0.2 eV on average."]}, "run_times": {"this_property": ["r²SCAN single point, 2 runs (4 atoms): 15 s (75 k-points) and 20 s (270 k-points) on 4 vCPUs (Intel Xeon).", "HSE06 single point with band energies (4 atoms, 162 k-points, bands at 4 k-points): 36 s on 16 vCPUs (Intel Xeon).", "r²SCAN+SOC single point with band energies (4 atoms, 120 k-points, with a search for the band edges over many further k-points): 11 s on 16 vCPUs (Intel Xeon).", "r²SCAN+SOC ground state and band symmetries (4 atoms, 6×6×6 k-mesh): 33 s on 16 vCPUs (Intel Xeon).", "r²SCAN+SOC single point with independent-particle optics (4 atoms, 288 k-points, 7,776-point k-mesh for the optics, 108 bands): 8.1 min on 16 vCPUs (Intel Xeon).", "r²SCAN single point with independent-particle optics (4 atoms, 288 k-points, 7,776-point k-mesh for the optics, 54 bands): 1.8 min on 16 vCPUs (AMD EPYC).", "r²SCAN single point with independent-particle optics (4 atoms, 200 k-points, 100-point k-mesh for the optics, 54 bands, k·p interpolation between the k-points): 41 s on 4 vCPUs (Intel Xeon).", "Together these used 3.1 vCPU-hours."]}}